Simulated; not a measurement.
{"formula": "ErRu2Si2", "space_group": "I4/mmm", "property": "plasma frequency and Fermi velocity", "method": {"name": "r²SCAN", "program": "Our DFT code and BoltzTraP2 26.3.1", "known_error": "In our tests on 28 metals, its plasma frequencies missed the measured ones by 13% in the median and were mostly too high, most of all in the magnets Fe and FeSn, at 1.7 and 2.6 times the measured."}, "notes": ["BoltzTraP2 interpolated the bands from 264 irreducible k-points. The sums over the Fermi surface are at 300 K, without spin–orbit coupling. The plasma frequency is Drude's, unscreened. All electrons are taken to have one mean free path λ, which isn't calculated. Correlations that make electrons heavier are left out.", "The remaining notes are on the crystal's structure and ground state.", "Er is calculated as trivalent, with its 4f electrons held in the core, so their moment and levels are left out. Its PAW file is pslibrary's, regenerated with an added f projector that was set by agreement with VASP."], "structure": {"cell": {"a": 4.151, "c": 9.453}, "sites": [["Er", "2a", 0, 0, 0], ["Ru", "4d", 0, 0.5, 0.25], ["Si", "4e", 0, 0, 0.3683]], "relaxed_in": "r²SCAN", "starting_structure": "a calculated one from the Materials Project"}, "values": {"plasma_frequency_eV": 4.77, "rms_fermi_velocity_1e5_m_per_s": 5.89, "resistivity_times_mean_free_path_1e-16_ohm_m2": 13.2, "lowest_plasma_frequency_eV": 4.32, "highest_plasma_frequency_eV": 5.56, "resistivity_times_mean_free_path_along_best_axis_1e-16_ohm_m2": 9.84, "resistivity_times_mean_free_path_along_worst_axis_1e-16_ohm_m2": 15.9}, "ground_state": {"method": "r²SCAN", "program": "our DFT code", "energy_above_hull_meV_per_atom": 0, "magnetic_order_without_4f_moments": "none"}, "notes_on_the_results": {"notes": ["The plasma frequency is 4.32 eV in the ab plane and 5.56 along c, with a root mean square of 4.77. On their own k-mesh, these sums have 0.41 states per eV and atom at the Fermi level.", "The resistivity times λ is 15.9 × 10⁻¹⁶ Ω m² in the ab plane and 9.84 along c, with a harmonic mean of 13.2."]}, "run_times": {"this_property": ["Our DFT code, r²SCAN single point with band energies, 3 runs (5 atoms, 600 k-points): from 7 s (bands at 89 k-points) to 12 s (bands at 320 k-points) on 4 vCPUs (AMD EPYC), summing to 30 s.", "BoltzTraP2, band interpolation and Boltzmann transport, 2 runs (5 atoms, 5 bands): 6 s (89 irreducible k-points) and 6 s (264 irreducible k-points) on 4 vCPUs (AMD EPYC).", "Together these used 2.8 vCPU-minutes."]}}